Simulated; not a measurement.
{"formula": "SrPd3In2", "space_group": "P6_3/mmc", "property": "optical response and colour of a metal", "method": {"name": "r²SCAN", "program": "dft", "known_error": "In our tests on 21 metals, its reflectance near 633 nm missed the measured one by 4 percentage points in the median, but by 19 to 28 in copper, TiN and AuAl₂, and in an earlier test by 38 in VN."}, "notes": ["The spectrum is that of independent particles, without local fields or spin–orbit coupling. The free electrons' damping isn't calculated, but taken as 0.1 eV. The transitions between bands are smeared by 0.1 eV, and their lifetimes, which would smooth peaks and dips, are left out.", "A reflectance is a flat surface's at normal incidence, and the colour is that of its mirror reflection in daylight. They and ε are means over polarisations. The film is free-standing and has that mean ε, and the sunlight is AM1.5G. The sphere is far smaller than the wavelength, and a value for a range is a mean over photon energy.", "The lowest plasmon is taken as the first energy at which ε₁ rises through zero with an ε₂ under 2, or under 5 if that zero is sharp. The strongest peak of energy loss can lie far higher. Over 8 eV ε₁ often grazes zero, so the plasmon can be many eV wide, and another zero could have counted. Its energy hasn't been tested against measurement."], "caution": "The crystal's structure or ground state is in some doubt; see the notes after the results.", "values": {"unscreened_plasma_energy_of_free_electrons_eV": 5.58, "least_unscreened_plasma_energy_over_polarisations_eV": 4.53, "polarisation_of_plasmon_and_onset": "across c", "lowest_plasmon_eV": 10.66, "interband_onset_eV": null, "reflectance_percent": {"450 nm": 46, "550 nm": 49, "633 nm": 58, "650 nm": 62}, "permittivity_at_633_nm": {"ε1": -4.0, "ε2": 6.5}, "interband_ε2": {"0.5 eV": 73, "0.75 eV": 24, "1 eV": 14, "1.25 eV": 9.6, "1.5 eV": 8.6, "2 eV": 6.5, "3 eV": 6.7, "5 eV": 4.0}, "plasmonic_quality_−ε1/ε2_at_633_nm": 0.62, "colour_CIELAB": {"L*": 76, "a*": 3, "b*": 4, "C*": 5}, "sunlight_absorbed_by_an_opaque_piece_percent": 32, "daylight_through_a_10_nm_film_percent": 45, "width_of_hyperbolic_range_eV": 0.0, "absorption_of_a_small_sphere_in_water_um2_per_um3": {"400 to 700 nm": 33, "700 to 1350 nm": 5.1}, "mean_interband_ε2_from_800_to_2500_nm": 20}, "structure": {"cell": {"a": 4.595, "c": 13.92}, "sites": [["Sr", "2b", 0, 0, 0.25], ["Pd", "2a", 0, 0, 0], ["Pd", "4f", "1/3", "2/3", 0.1151], ["In", "4f", "1/3", "2/3", 0.5799]], "relaxed_in": "r²SCAN", "starting_structure": "a calculated one from the Alexandria database"}, "ground_state": {"method": "r²SCAN", "program": "dft", "energy_above_hull_meV_per_atom": 64, "magnetic_order": "none"}, "notes_on_the_results": {"notes": ["The free electrons' plasma energy is 5.58 eV (6.0 across c and 4.5 along c). The plasmon is given for light polarised across c, where the crystal conducts best. That polarisation's ε₁ first rises through zero at 3.33 eV, but with an ε₂ of 4.9 that is too damped to count as a plasmon. With such a loss a zero counts only if its width is under a fifth of its energy, and this one's width is 0.88 eV. The lowest zero that is sharp, or has little loss, is the plasmon at 10.66 eV.", "Up to 8 eV, the mean ε₂ of the transitions between bands has local peaks of 9.0 at 2.4 eV and 8.0 at 3.8 eV. For light polarised across c, the ε₂ of the transitions between bands is already over 1 at 0.3 eV, the lowest energy that is looked at, so no onset is given. A clear window, in which it stays under 1 just above the plasmon, is looked for only where the plasmon lies under 5 eV.", "At 633 nm, by axis, ε is −6.0 + 4.8i across c and 0.01 + 10i along c. Depending on the polarisation, it reflects 65% across c and 42% along c, a contrast of 23 points.", "Between 0.5 and 5 eV, a small sphere of it in water absorbs with its most prominent peak at 3.24 eV, where its cross-section for each volume is 53 μm² per μm³ and ε is −2.8 + 6.5i for the polarisation that absorbs most. By 5 eV that cross-section has risen further, to 92. The sphere's plasmon needs ε₁ near −3.5 and a small ε₂.", "From 4.51 eV to 6.30 eV, ε₁ is negative for one polarisation and positive for another, and that is the widest of several such stretches. But to count as hyperbolic it has to be larger in size than ε₂ in both, and no such range is 0.05 eV wide. Within that stretch it comes nearest at 5.56 eV, where ε is −0.67 + 3.4i across c and 0.79 + 3.1i along c.", "The remaining notes are on the crystal's structure and ground state.", "The crystal lies 64 meV per atom above another structure of this formula, one from our own calculations in space group P6mm."]}, "run_times": {"this_property": ["r²SCAN single point with independent-particle optics (12 atoms, 400 k-points, 205 bands, k·p interpolation between the k-points): 3.4 min on 4 vCPUs (Intel Xeon)."]}}